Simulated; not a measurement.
{"formula": "Ca4RhAu3", "space_group": "R-3m", "property": "Mössbauer parameters", "of": {"nucleus": "197Au"}, "method": {"name": "r²SCAN", "program": "dft", "known_error": "Those of linear gold(I) were 11 to 38% too small, and those of square-planar gold(III) up to 1.9 mm/s off, most of all where the measured one is near zero."}, "notes": ["Spin–orbit coupling is left out, which can move the gradients at and beside Au. In our tests it moved some heavy elements' by next to nothing, and Bi's in Bi₂Se₃ by over half.", "The line was fitted to shifts from −1.47 to +2.45 mm/s, so one outside that range may be further off."], "caution": "Some of these results are doubtful; see the notes after them.", "values": {"sites": {"Au1": {"isomer_shift_mm_per_s": null, "quadrupole_splitting_mm_per_s": 0.04}, "Au2": {"isomer_shift_mm_per_s": null, "quadrupole_splitting_mm_per_s": null}}}, "structure": {"cell": {"a": 5.027, "c": 24.657}, "sites": [["Ca", "6c", 0, 0, 0.1217], ["Ca", "6c", 0, 0, 0.3724], ["Rh", "3a", 0, 0, 0], ["Au", "3b", 0, 0, 0.5], ["Au", "6c", 0, 0, 0.2514]], "relaxed_in": "r²SCAN", "starting_structure": "a calculated one from the Alexandria database"}, "ground_state": {"method": "r²SCAN", "program": "dft", "energy_above_hull_meV_per_atom": 47, "magnetic_order": "none"}, "notes_on_the_results": {"notes": ["The parameters are for atoms at rest. Velocities are for the γ ray of 77.3 keV. The splitting has the sign of eQVzz, for the ground level's tabulated quadrupole moment Q of +547 mb (Stone, IAEA, INDC(NDS)-0833, 2021). A site's number counts its element's sites in the structure's order.", "At Au1 the isomer shift comes out as +7.06 mm/s.", "At Au1, a coarser mesh of k-points changes the quadrupole splitting by 0.02 mm/s.", "So its gradient, in 10²¹ V/m², isn't given as a value: Vzz = +0.38 along c (towards a neighbouring Ca) and η = 0.", "At Au2 the isomer shift comes out as +6.65 mm/s.", "At Au2 the calculation gives a quadrupole splitting of 0.00 mm/s, from Vzz = −0.021 along c (towards a neighbouring Ca) and η = 0 (a coarser mesh of k-points changes it by 0.01 mm/s), with Vzz in 10²¹ V/m². The mesh changes the quadrupole splitting by more than its size, so it isn't given as a value.", "By Löwdin's projections in the DFT code, Au1's d orbitals hold 9.72 electrons, and dxy + dx²−y² − (dxz + dyz)/2 − dz² is 0.00, with z along the axis of Vzz; Au2's d orbitals hold 9.69 electrons, and dxy + dx²−y² − (dxz + dyz)/2 − dz² is 0.00, with z along the axis of Vzz. These counts move charge from anions to cations, so they compare only between sites with like neighbours, and to about 0.03 electron. A positive imbalance makes Vzz more positive, but uneven p orbitals, which aren't counted, often outweigh it.", "The isomer shift is against a source in Pt, from the density at the nucleus by a straight line that is fitted to the measured shifts of 12 sites. It misses those by nearly a fifth of their range, so the shift isn't given as a value."]}, "run_times": {"this_property": ["r²SCAN single point with electric field gradients (8 atoms, 2,048 k-points): 2.3 min on 4 vCPUs (Intel Xeon).", "r²SCAN single point with electric field gradients on a coarser k-mesh as a check (8 atoms, 1,323 k-points): 69 s on 4 vCPUs (Intel Xeon).", "r²SCAN single point (8 atoms, 500 k-points): 13 s on 4 vCPUs (AMD EPYC).", "Together these used 15 vCPU-minutes."]}}